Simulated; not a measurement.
{"formula": "Sr2Pt2Ag", "space_group": "Immm", "property": "plasma frequency and Fermi velocity", "method": {"name": "r²SCAN", "program": "The DFT code and BoltzTraP2 26.3.1", "known_error": "In our tests on 28 metals, its plasma frequencies missed the measured ones by 13% in the median and were mostly too high, most of all in the magnets Fe and FeSn, at 1.7 and 2.6 times the measured."}, "notes": ["BoltzTraP2 interpolated the bands from 298 irreducible k-points. The sums over the Fermi surface are at 300 K, without spin–orbit coupling. The plasma frequency is Drude's, unscreened. All electrons are taken to have one mean free path λ, which isn't calculated. Correlations that make electrons heavier are left out."], "values": {"plasma_frequency_eV": 4.21, "rms_fermi_velocity_1e5_m_per_s": 7.21, "resistivity_times_mean_free_path_1e-16_ohm_m2": 21.1, "lowest_plasma_frequency_eV": 3.33, "highest_plasma_frequency_eV": 5.22, "resistivity_times_mean_free_path_along_best_axis_1e-16_ohm_m2": 15.2, "resistivity_times_mean_free_path_along_worst_axis_1e-16_ohm_m2": 33.1}, "structure": {"cell": {"a": 4.625, "b": 5.772, "c": 8.994}, "sites": [["Sr", "4i", 0, 0, 0.3012], ["Pt", "4g", 0, 0.2669, 0], ["Ag", "2b", 0, 0.5, 0.5]], "relaxed_in": "r²SCAN", "starting_structure": "a calculated one from the Alexandria database"}, "ground_state": {"method": "r²SCAN", "program": "dft", "energy_above_hull_meV_per_atom": 0, "magnetic_order": "none"}, "notes_on_the_results": {"notes": ["The plasma frequency is 5.22 eV along b, 3.84 along a and 3.33 along c, with a root mean square of 4.21. On their own k-mesh, these sums have 0.31 states per eV and atom at the Fermi level.", "The resistivity times λ is 15.2 × 10⁻¹⁶ Ω m² along b, 21.6 along a and 33.1 along c, with a harmonic mean of 21.1."]}, "run_times": {"this_property": ["r²SCAN single point with band energies, 2 runs (5 atoms, 432 k-points): 14 s (bands at 110 k-points) and 21 s (bands at 298 k-points) on 4 vCPUs (AMD EPYC).", "r²SCAN single point with band energies (5 atoms, 432 k-points, bands at 320 k-points): 9 s on 16 vCPUs (AMD EPYC).", "BoltzTraP2, band interpolation and Boltzmann transport, 2 runs (5 atoms, 3 bands): 6 s (298 irreducible k-points) and 7 s (110 irreducible k-points) on 4 vCPUs (AMD EPYC).", "Together these used 5.6 vCPU-minutes."]}}